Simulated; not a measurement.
{"formula": "Zr2O(AsO4)2", "space_group": "C2/m", "property": "surface energy and band edges", "of": {"face": "(0 0 1)", "termination": "ZrO3, with OAs at 0.49 Å beneath it as cut"}, "method": {"name": "r²SCAN on a slab, with HSE06 for the band edges that are marked so", "program": "dft", "known_error": "In our tests on ten faces, ionisation energies were on average 0.4 eV off in HSE06 and 0.8 in r²SCAN, and up to 1.1 and 1.7 too low (MgO), and seven faces' affinities 0.3 and 0.4 eV off on average, and up to 0.9 and 1.2; the surface energy is untested."}, "notes": ["The band edges are the crystal's own, and leave out the face's states in the gap.", "The cut breaks 8.3 Zr–O (2.15 Å) bonds per nm², for the two new faces together.", "The slab is bare and stoichiometric. A learned potential (PET-OMat) chose its cut and starting positions, from which r²SCAN relaxed it, with its middle held. A reconstruction may have been missed.", "The remaining notes are on the crystal's structure and ground state.", "The gap in r²SCAN is typically 20 to 30% too narrow, by our tests."], "caution": "The crystal's structure or ground state is in some doubt; see the notes after the results.", "structure": {"cell": {"a": 14.041, "b": 6.864, "c": 10.437, "beta": 132.33}, "sites": [["Zr", "4i", 0.0447, 0, 0.3599], ["Zr", "4i", 0.1502, 0, 0.0946], ["As", "4i", 0.25, 0, 0.8375], ["As", "4i", 0.373, 0, 0.5437], ["O", "4i", 0.042, 0, 0.1564], ["O", "4i", 0.1115, 0, 0.6247], ["O", "4i", 0.168, 0, 0.9055], ["O", "4i", 0.2446, 0, 0.5265], ["O", "4i", 0.3221, 0, 0.3444], ["O", "8j", 0.0377, 0.3003, 0.3509], ["O", "8j", 0.1608, 0.3019, 0.0969]], "relaxed_in": "r²SCAN", "starting_structure": "a guess, made by putting other elements into another crystal's structure, and relaxing or resizing it with learned potentials", "slab": {"atoms": 78, "thickness_A": 23.1, "surface_cell": {"a": 6.86, "b": 7.81, "gamma": 116.1}}}, "values": {"surface_energy_J_per_m2": 0.75, "ionisation_energy_eV": 6.99, "electron_affinity_eV": 1.85, "ionisation_energy_hse06_eV": 7.78, "electron_affinity_hse06_eV": 1.42, "gap_at_face_eV": 4.7, "empty_surface_states_below_conduction_bottom_eV": 0.44, "tensile_surface_stress_averaged_over_directions_N_per_m": 0.8, "outer_atoms_move_out_from_slab_middle_A": {"O": {"least": -0.06, "greatest": 0.17}, "Zr": -0.32}}, "ground_state": {"method": "r²SCAN", "program": "dft", "energy_above_hull_meV_per_atom": 0, "magnetic_order": "none"}, "notes_on_the_results": {"notes": ["The remaining notes are on the crystal's structure and ground state.", "Learned potentials relaxed some other structures of this formula and put them higher, and DFT didn't calculate them, so one may still be lower."]}, "run_times": {"this_property": ["The learned potential PET-OMat, first guess at the structure, which DFT may not use (26 atoms): 8 s on 4 vCPUs (AMD EPYC).", "The learned potential PET-OMat, screening and relaxations of candidate slabs, 4 runs: from 2.2 min (at most 128 atoms, 1 face) to 16 min (at most 128 atoms, 13 faces) on 16 vCPUs (AMD EPYC), summing to 27 min.", "r²SCAN relaxation in a fixed cell, 6 runs (cell with vacuum): from 19 s (52 atoms, 9 k-points, 9 steps) to 41 s (52 atoms, 9 k-points, 6 steps) on 16 vCPUs, summing to 2.9 min.", "r²SCAN single point, 6 runs (cell with vacuum): from 8 s (52 atoms, 9 k-points) to 56 s (78 atoms, 9 k-points) on 16 vCPUs, summing to 2.1 min.", "r²SCAN single point, 6 runs: from 21 s (26 atoms, 30 k-points) to 69 s (52 atoms, 4 k-points, cell with vacuum) on 4 vCPUs (Intel Xeon), summing to 3.8 min.", "r²SCAN single point with band energies, 3 runs (78 atoms, cell with vacuum): from 28 s (9 k-points, bands at 13 k-points) to 2.5 min (6 k-points, bands at 14 k-points) on 16 vCPUs, summing to 3.6 min.", "r²SCAN single point with band energies, 2 runs (26 atoms, bands at 1 k-point): 16 s (18 k-points) and 18 s (3×3×3 k-mesh) on 4 vCPUs (Intel Xeon).", "HSE06 single point with band energies (26 atoms, 18 k-points, bands at 3 k-points): 21 s on 16 vCPUs (AMD EPYC).", "HSE06 single point, 3 runs (52 atoms, 4 k-points, cell with vacuum): 38 to 59 s each on 16 vCPUs (AMD EPYC), summing to 2.4 min.", "Together these used 10 vCPU-hours.", "These runs were for 3 cuts of its faces together."]}}